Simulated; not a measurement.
{"formula": "NbZn13", "space_group": "C2/m", "property": "optical response and colour of a metal", "method": {"name": "r²SCAN", "program": "dft", "known_error": "In our tests on 21 metals, its reflectance near 633 nm missed the measured one by 4 percentage points in the median, but by 19 to 28 in copper, TiN and AuAl₂, and in an earlier test by 38 in VN."}, "notes": ["The spectrum is that of independent particles, without local fields or spin–orbit coupling. The free electrons' damping isn't calculated, but taken as 0.1 eV. The transitions between bands are smeared by 0.1 eV, and their lifetimes, which would smooth peaks and dips, are left out.", "A reflectance is a flat surface's at normal incidence, and the colour is that of its mirror reflection in daylight. They and ε are means over polarisations. The film is free-standing and has that mean ε, and the sunlight is AM1.5G. The sphere is far smaller than the wavelength, and a value for a range is a mean over photon energy. The dip is the lowest clear local minimum from 390 to 750 nm, and its place is only rough.", "The lowest plasmon is taken as the first energy at which ε₁ rises through zero with an ε₂ under 2, or under 5 if that zero is sharp. The strongest peak of energy loss can lie far higher. Over 8 eV ε₁ often grazes zero, so the plasmon can be many eV wide, and another zero could have counted. Its energy hasn't been tested against measurement."], "values": {"unscreened_plasma_energy_of_free_electrons_eV": 3.49, "least_unscreened_plasma_energy_over_polarisations_eV": 2.94, "polarisation_of_plasmon_and_onset": "in the direction in which the crystal conducts best", "lowest_plasmon_eV": 13.42, "interband_onset_eV": null, "reflectance_percent": {"450 nm": 62, "550 nm": 61, "633 nm": 63, "650 nm": 64}, "permittivity_at_633_nm": {"ε1": -2.7, "ε2": 33}, "dip_in_reflectance": {"wavelength_nm": 520, "reflectance_percent": 60}, "interband_ε2": {"0.5 eV": 74, "0.75 eV": 60, "1 eV": 47, "1.25 eV": 46, "1.5 eV": 39, "2 eV": 32, "3 eV": 26, "5 eV": 5.4}, "plasmonic_quality_−ε1/ε2_at_633_nm": 0.08, "colour_CIELAB": {"L*": 82, "a*": 2, "b*": -1, "C*": 2}, "sunlight_absorbed_by_an_opaque_piece_percent": 36, "daylight_through_a_10_nm_film_percent": 14, "width_of_hyperbolic_range_eV": 0.0, "absorption_of_a_small_sphere_in_water_um2_per_um3": {"400 to 700 nm": 9.2, "700 to 1350 nm": 3.2}, "mean_interband_ε2_from_800_to_2500_nm": 52}, "structure": {"cell": {"a": 10.43, "b": 7.867, "c": 5.368, "beta": 100.53}, "sites": [["Nb", "2a", 0, 0, 0], ["Zn", "2c", 0, 0, 0.5], ["Zn", "4i", 0.2377, 0, 0.8782], ["Zn", "4i", 0.3773, 0, 0.5279], ["Zn", "8j", 0.0744, 0.2918, 0.8066], ["Zn", "8j", 0.1746, 0.1943, 0.3038]], "relaxed_in": "r²SCAN", "starting_structure": "a calculated one from the Open Quantum Materials Database"}, "ground_state": {"method": "r²SCAN", "program": "dft", "energy_above_hull_meV_per_atom": 69, "magnetic_order": "none"}, "notes_on_the_results": {"notes": ["The free electrons' plasma energy is 3.49 eV (4.3 at 45° from c, 3.1 along b and 2.9 at 35° from a). The plasmon is given for light polarised in the direction in which the crystal conducts best. With the transitions between bands, the lowest plasmon lies at 13.42 eV, where that polarisation's ε₁ rises through zero and ε₂, with the free electrons' part, is 0.70.", "Up to 8 eV, the mean ε₂ of the transitions between bands has a local peak of 74 at 0.5 eV. For light polarised in the direction in which the crystal conducts best, the ε₂ of the transitions between bands is already over 1 at 0.3 eV, the lowest energy that is looked at, so no onset is given. A clear window, in which it stays under 1 just above the plasmon, is looked for only where the plasmon lies under 5 eV.", "At 633 nm, depending on the polarisation, the reflectance runs from 61 to 65%, a contrast of 4 points.", "The absorption of a small sphere of it in water has no strong, clear peak between 0.5 and 5 eV, but rises to 55 μm² per μm³ by 5 eV. The sphere's plasmon needs ε₁ near −3.5 and a small ε₂.", "From 0.3 eV, the lowest energy that is looked at, to 1.94 eV, ε₁ is negative for one polarisation and positive for another, and that is the widest of several such stretches. But to count as hyperbolic it has to be larger in size than ε₂ in both, and no such range is 0.05 eV wide. Within that stretch it comes nearest at 0.38 eV, where ε is −42 + 118i at 30° from c and 28 + 75i at 20° from a."]}, "run_times": {"this_property": ["r²SCAN single point with independent-particle optics (14 atoms, 324 k-points, 157 bands, k·p interpolation between the k-points): 75 s on 16 vCPUs (AMD EPYC)."]}}